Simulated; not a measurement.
{"formula": "Sr4PdIn3", "space_group": "Pmm2", "property": "plasma frequency and Fermi velocity", "method": {"name": "r²SCAN", "program": "The DFT code and BoltzTraP2 26.3.1", "known_error": "In our tests on 28 metals, its plasma frequencies missed the measured ones by 13% in the median and were mostly too high, most of all in the magnets Fe and FeSn, at 1.7 and 2.6 times the measured."}, "notes": ["BoltzTraP2 interpolated the bands from 924 irreducible k-points. The sums over the Fermi surface are at 300 K, without spin–orbit coupling. The plasma frequency is Drude's, unscreened. All electrons are taken to have one mean free path λ, which isn't calculated. Correlations that make electrons heavier are left out."], "structure": {"cell": {"a": 4.611, "b": 4.83, "c": 12.228}, "sites": [["Sr", "1a", 0, 0, 0], ["Sr", "1b", 0, 0.5, 0.3012], ["Sr", "1c", 0.5, 0, 0.5234], ["Sr", "1d", 0.5, 0.5, 0.795], ["Pd", "1a", 0, 0, 0.708], ["In", "1b", 0, 0.5, 0.5986], ["In", "1c", 0.5, 0, 0.2262], ["In", "1d", 0.5, 0.5, 0.0793]], "relaxed_in": "r²SCAN", "starting_structure": "a calculated one from the Alexandria database"}, "values": {"plasma_frequency_eV": 3.04, "rms_fermi_velocity_1e5_m_per_s": 4.71, "resistivity_times_mean_free_path_1e-16_ohm_m2": 26.8, "lowest_plasma_frequency_eV": 1.46, "highest_plasma_frequency_eV": 4.18, "resistivity_times_mean_free_path_along_best_axis_1e-16_ohm_m2": 15.3, "resistivity_times_mean_free_path_along_worst_axis_1e-16_ohm_m2": 93.7}, "ground_state": {"method": "r²SCAN", "program": "dft", "energy_above_hull_meV_per_atom": 35, "magnetic_order": "none"}, "notes_on_the_results": {"notes": ["The plasma frequency is 4.18 eV along a, 2.87 along b and 1.46 along c, with a root mean square of 3.04. On their own k-mesh, these sums have 0.54 states per eV and atom at the Fermi level.", "The resistivity times λ is 15.3 × 10⁻¹⁶ Ω m² along a, 27.9 along b and 93.7 along c, with a harmonic mean of 26.8."]}, "run_times": {"this_property": ["r²SCAN single point with band energies (8 atoms, 160 k-points, bands at 64 k-points): 42 s on 4 vCPUs (AMD EPYC).", "r²SCAN single point with band energies, 6 runs (8 atoms, 160 k-points): from 16 s (bands at 150 k-points) to 35 s (bands at 924 k-points) on 16 vCPUs (AMD EPYC), summing to 2.7 min.", "BoltzTraP2, band interpolation and Boltzmann transport, 4 runs (8 atoms, 7 bands): from 4 s (64 irreducible k-points) to 11 s (924 irreducible k-points) on 4 vCPUs (Intel Xeon), summing to 25 s.", "Together these used 48 vCPU-minutes."]}}